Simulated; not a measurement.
{"formula": "NaBa4B3N6", "space_group": "Im-3m", "property": "band gap under pressure", "method": {"name": "r²SCAN, from cells of slightly less and more volume with the shape and atoms relaxed, at 0 K", "program": "dft", "known_error": "In our tests of r²SCAN on nine mostly stiff crystals without moments, the gap's dE/d ln V was on average 1.0 eV from the measured one and its dE/dP 7 meV per GPa, though a soft crystal's error per GPa can be many times that."}, "notes": ["The remaining notes are on the crystal's structure and ground state.", "The gap in r²SCAN is typically 20 to 30% too narrow, by our tests."], "caution": "Some of these results are doubtful; see the notes after them.", "values": {"gap_slope_with_pressure_meV_per_GPa": null, "gap_slope_with_log_volume_eV": null, "least_direct_gap_slope_with_log_volume_eV": 0.97, "hydrostatic_bulk_modulus_GPa": 67.8}, "structure": {"cell": {"a": 7.913}, "sites": [["Na", "2a", 0, 0, 0], ["Ba", "8c", 0.25, 0.25, 0.25], ["B", "6b", 0, 0.5, 0.5], ["N", "12e", 0.3297, 0, 0]], "relaxed_in": "r²SCAN", "starting_structure": "a measured one from the Crystallography Open Database"}, "ground_state": {"method": "r²SCAN", "program": "dft", "energy_above_hull_meV_per_atom": 0, "band_gap_eV": 2.58, "magnetic_order": "none"}, "notes_on_the_results": {"notes": ["With 2% less and more volume (steps of 0.02 in ln V), and the shape and atoms relaxed, the pressure changes by +1.41 and −1.30 GPa, which is a bulk modulus of 67.8 GPa.", "The r²SCAN gap changes by +29 meV when squeezed and by −39 meV when stretched. Those make no single slope. The squeezed side alone gives a dE/d ln V of −1.45 eV and the stretched side −1.96, and neither counts as a result.", "The least direct gap changes by −21 meV when squeezed and by +18 meV when stretched, so its dE/d ln V is 0.97 eV and its dE/dP is −14.3 meV per GPa.", "A slope of under 1 eV in the volume is within the method's error, so even its sign is unsure."]}, "run_times": {"this_property": ["r²SCAN relaxation in a fixed cell, 3 runs (14 atoms, 6×6×6 k-mesh): from 5 s (1 step) to 9 s (3 steps) on 16 vCPUs (AMD EPYC), summing to 21 s.", "r²SCAN single point with band energies, 3 runs (14 atoms, 32 k-points, bands at 22 k-points): 10 to 12 s each on 4 vCPUs (AMD EPYC), summing to 33 s.", "Together these used 7.8 vCPU-minutes."]}}